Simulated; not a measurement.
{"formula": "MgCo2(PO4)2F2", "space_group": "P-1", "property": "band gap", "method": {"name": "HSE06, without phonons or spin–orbit coupling", "program": "dft", "known_error": "In our tests on 44 magnetic insulators of 3d metals, HSE06 missed the measured gap, mostly an edge of absorption, by 0.7 eV on average, and was usually too wide."}, "notes": ["Whether the gap is direct is judged in the zone of the magnetic cell, which is twice as large as the crystal's primitive cell and folds its bands.", "The remaining notes are on the crystal's structure and ground state.", "r²SCAN+U can choose the wrong magnetic order, or give one to a crystal that really has none."], "caution": "The crystal's structure or ground state is in some doubt; see the notes after the results.", "structure": {"cell": {"a": 5.094, "b": 5.324, "c": 7.232, "alpha": 110.72, "beta": 108.3, "gamma": 92.15}, "sites": [["Mg", "1a", 0, 0, 0], ["Co", "1c", 0, 0.5, 0], ["Co", "1f", 0.5, 0, 0.5], ["P", "2i", 0.384, 0.5895, 0.7406], ["O", "2i", 0.1777, 0.6695, 0.8643], ["O", "2i", 0.3138, 0.3112, 0.0918], ["O", "2i", 0.3326, 0.2782, 0.6393], ["O", "2i", 0.3361, 0.7322, 0.5897], ["F", "2i", 0.1468, 0.8692, 0.2336]], "relaxed_in": "r²SCAN+U (U = 2.3 eV on Co)", "starting_structure": "a calculated one from the Materials Project"}, "values": {"band_gap_eV": 2.42, "gap_type": "indirect, but nearly direct", "least_direct_gap_eV": 2.44, "sizes_of_the_largest_moments_within_atomic_spheres_μB": {"Co": 3.12, "O": 0.13}}, "ground_state": {"method": "r²SCAN+U", "program": "dft", "energy_above_hull_meV_per_atom": 77, "band_gap_eV": 1.19, "magnetic_order": "antiferromagnetic", "kind_of_order_is_decided_in_this_method": false}, "notes_on_the_results": {"notes": ["The remaining notes are on the crystal's structure and ground state.", "Learned potentials relaxed some other structures of this formula and put them higher, and DFT didn't calculate them, so one may still be lower."]}, "run_times": {"this_property": ["HSE06 single point with band energies (30 atoms, 3×3×3 k-mesh, bands at 9 k-points, spin-polarised): 83 s on 16 vCPUs (AMD EPYC)."]}}